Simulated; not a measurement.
{"formula": "Cs2CeBr4Cl2", "space_group": "C2/m", "property": "band gap", "method": {"name": "HSE06, without phonons or spin–orbit coupling, but for the values that name the coupling", "program": "dft", "known_error": "In our three tests on gaps that end in an empty f level, HSE06 without spin–orbit coupling lay 0 to 1.1 eV above the measured optical gap."}, "notes": ["HSE06's band edges were sought on its k-mesh, at points where the ground state's bands lie at or near their edges, and where its own levels pointed to a narrower gap. So a place that symmetry doesn't fix is usually taken from those bands, and is only rough.", "Coordinates of k are in the reciprocal axes of the conventional cell."], "values": {"band_gap_eV": 2.6, "gap_type": "indirect", "valence_top_at": "near k = (0.83, 0, −0.3)", "conduction_bottom_at": "zone-boundary point k = (0.5, 0.5, 0)", "least_direct_gap_eV": 2.64, "least_direct_gap_at": "near k = (0.83, 0, −0.3)", "band_gap_with_spin_orbit_eV": 2.51}, "structure": {"cell": {"a": 13.144, "b": 7.739, "c": 6.198, "beta": 91.71}, "sites": [["Cs", "4i", 0.3305, 0, 0.7395], ["Ce", "2a", 0, 0, 0], ["Br", "8j", 0.0882, 0.2574, 0.755], ["Cl", "4i", 0.1655, 0, 0.2447]], "relaxed_in": "r²SCAN+rVV10", "starting_structure": "a calculated one from the Alexandria database"}, "ground_state": {"method": "r²SCAN+rVV10", "program": "dft", "energy_above_hull_meV_per_atom": 5, "band_gap_eV": 1.44, "magnetic_order": "none"}, "notes_on_the_results": {"notes": ["The gap with spin–orbit coupling is HSE06's, less the 0.09 eV that the coupling takes from the gap in r²SCAN on this structure."]}, "run_times": {"this_property": ["HSE06 single point with band energies (9 atoms, 50 k-points, bands at 5 k-points): 4.2 min on 16 vCPUs (Intel Xeon).", "r²SCAN single point, 2 runs (9 atoms): 15 s (30 k-points) and 29 s (120 k-points) on 4 vCPUs (Intel Xeon).", "r²SCAN single point with band energies, 3 runs (9 atoms, 30 k-points): from 23 s (bands at 30 k-points) to 31 s (bands at 68 k-points) on 4 vCPUs (Intel Xeon), summing to 78 s.", "r²SCAN+SOC single point with band energies (9 atoms, 30 k-points, with a search for the band edges over many further k-points): 8 s on 16 vCPUs (AMD EPYC).", "Together these used 77 vCPU-minutes.", "Of these, the runs added for a study of the band edges with spin–orbit coupling (methods run: r²SCAN, r²SCAN+SOC) used 10 vCPU-minutes.", "A calculation may also rest on runs that weren't added for it."]}}